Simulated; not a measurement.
{"formula": "SnGe7Te8", "space_group": "R3m", "property": "spin–orbit splittings at the band edges", "method": {"name": "r²SCAN with spin–orbit coupling", "program": "dft", "known_error": "In our tests on 11 semiconductors with no atom heavier than tellurium, r²SCAN's split-off energies were typically 5% under the measured ones (in Carrier and Wei, arXiv:cond-mat/0403409), while its gaps are usually too narrow, and its spin splittings have had only one test against measurement (Sakano et al., arXiv:1205.3005)."}, "notes": ["The bands, and so the gap, were made self-consistent with spin–orbit coupling, with no atom moved.", "Coordinates of k are in the reciprocal axes of the conventional cell.", "The remaining notes are on the crystal's structure and ground state.", "The ground state's two gaps alone don't show whether spin–orbit coupling has inverted the bands."], "caution": "The crystal's structure or ground state is in some doubt; see the notes after the results.", "structure": {"cell": {"a": 8.415, "c": 21.837}, "sites": [["Sn", "3a", 0, 0, 0], ["Ge", "3a", 0, 0, 0.4979], ["Ge", "9b", 0.1672, 0.8328, 0.3267], ["Ge", "9b", 0.1662, 0.8338, 0.8279], ["Te", "3a", 0, 0, 0.2611], ["Te", "3a", 0, 0, 0.7614], ["Te", "9b", 0.1619, 0.8381, 0.5923], ["Te", "9b", 0.1685, 0.8315, 0.0964]], "relaxed_in": "r²SCAN+rVV10", "starting_structure": "an ordered model of a disordered alloy, made by putting other elements into a structure from the Materials Project or the Crystallography Open Database and relaxing it with the learned potential PET-OMat"}, "values": {"r²SCAN_gap_without_the_coupling_eV": 0.38, "r²SCAN_gap_with_the_coupling_eV": 0.36, "valence_top_at": "near k = (0.01, 0, 0.01)", "conduction_bottom_at": "near k = (0.02, 0.02, 0.01)", "valence_spin_splitting_meV": 10, "valence_spin_splitting_coefficient_α_eV_Å": 0.59, "conduction_spin_splitting_meV": 27, "conduction_spin_splitting_coefficient_α_eV_Å": 0.06}, "ground_state": {"method": "r²SCAN+rVV10", "program": "dft", "energy_above_hull_meV_per_atom": 30, "magnetic_order": "none"}, "notes_on_the_results": {"notes": ["Without the coupling, neither edge is a threefold level that lies clear of the other bands, so no split-off energy is given.", "Spins at the valence edge: the band's two branches lie 10 meV apart. The edge lies 0.009 Å⁻¹ from Γ, where time reversal makes them meet, and 1.9 meV higher than the band there. Near Γ they part by 2αk, with a linear coefficient α of 0.59 eV Å across [0 0 1] and next to nothing along it. The spins circle round the point at right angles to k, in Rashba's pattern. Their component along any one axis makes up at most 50% of their squared length, with each direction of k weighted by its splitting squared. By the same measure, Rashba's pattern makes up 100%.", "Spins at the conduction edge: the next level's spin isn't opposed to the edge's. The edge and the nearest level with an opposed spin lie 27 meV apart. The edge lies 0.027 Å⁻¹ from Γ, where time reversal makes them meet, and 6.1 meV lower than the band there. Near Γ they part by 2αk, with a linear coefficient α of 0.06 eV Å roughly across [2 1 2] and next to nothing along it. The spins circle round the point at right angles to k, in Rashba's pattern. Their component along any one axis makes up at most 51% of their squared length, with each direction of k weighted by its splitting squared. By the same measure, Rashba's pattern makes up 98%.", "The remaining notes are on the crystal's structure and ground state.", "In r²SCAN+rVV10, a gap as narrow as this crystal's is often half the real one, or less."]}, "run_times": {"this_property": ["r²SCAN single point, 2 runs (16 atoms): 9 s (3×3×3 k-mesh) and 27 s (108 k-points) on 4 vCPUs (Intel Xeon 6975P-C).", "r²SCAN single point with band energies, 3 runs (16 atoms, 4×4×4 k-mesh): from 13 s (bands at 3 k-points) to 1.9 min (bands at 50 k-points) on 4 vCPUs, summing to 2.9 min.", "r²SCAN+SOC single point with band energies (16 atoms, 50 k-points, with a search for the band edges over many further k-points): 1.9 min on 16 vCPUs (AMD EPYC).", "Together these used 43 vCPU-minutes."]}}